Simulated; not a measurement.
{"series": "Responses to fields and strains: Fluorite oxides with 2 La on cation sites, 2 Al on cation sites and 2 anion vacancies, in a cell of 32 formula units, stress-free", "what_changes": "the host", "about": "These values are gathered from the members' own records, and the series may have further members that aren't given here. A pair of members is compared in the methods that have both. The methods disagree on it if two put it in opposite orders, each by more than any stated margin, and it's otherwise too close to tell if one is within that margin. Signs are counted likewise. A percentage is null where the mean size is within the margin. Agreement between methods doesn't show that they're right.", "quantities": [{"quantity": "the polar phase's mean static permittivity", "methods_and_checks": ["DFT, for one domain at 0 K, from structures that the learned potential PET-MAD proposed. Each functional has its own relaxations. Against measurements, the static permittivity of stress-free cells in r²SCAN+rVV10 had errors of −31 to +145% (8 values) in HfO2 and its alloys and −11 to +27% (6 values) in ZrO2 and its alloys."], "members": [{"member": "Hf0.5Zr0.5O2", "note": "In every method the polar cell lies 32 to 36% of the way from the pure phase to the tetragonal phase, so its piezoelectric constants can be far from an undistorted one's.", "r²SCAN+rVV10": 29.2, "r²SCAN": 29.3, "PBEsol": 30.1, "LDA": 36.5, "HSE06": 27.8}, {"member": "HfO2", "note": "In every method the polar cell lies 26 to 33% of the way from the pure phase to the tetragonal phase, so its piezoelectric constants can be far from an undistorted one's.", "r²SCAN+rVV10": 24.2, "r²SCAN": 25.3, "PBEsol": 25.6, "LDA": 24.6, "HSE06": 24.5}, {"member": "ZrO2", "note": "In every method the polar cell lies 28 to 32% of the way from the pure phase to the tetragonal phase, so its piezoelectric constants can be far from an undistorted one's. The polar phase's ions don't respond linearly to fields of ±1 MV/cm in r²SCAN+rVV10, so its linear values may hold only for much smaller ones.", "r²SCAN+rVV10": 32.9, "r²SCAN": 35.1, "PBEsol": 35.6, "HSE06": 34.4}], "agreement": {"margin": 0.3, "all methods": {"on_each_member's_sign": {"agree": 3, "disagree": 0}, "on_each_pair's_order": {"agree": 3, "disagree": 0}}, "r²SCAN against r²SCAN+rVV10": {"on_each_member's_sign": {"agree": 3, "disagree": 0}, "on_each_pair's_order": {"agree": 3, "disagree": 0}, "mean_difference": 1.13, "mean_absolute_difference_as_percent_of_the_mean_size": 3.9, "mean_absolute_difference_in_changes_between_members_as_percent_of_their_mean_size": 24.1}, "PBEsol against r²SCAN+rVV10": {"on_each_member's_sign": {"agree": 3, "disagree": 0}, "on_each_pair's_order": {"agree": 3, "disagree": 0}, "mean_difference": 1.67, "mean_absolute_difference_as_percent_of_the_mean_size": 5.8, "mean_absolute_difference_in_changes_between_members_as_percent_of_their_mean_size": 20.7}, "HSE06 against r²SCAN+rVV10": {"on_each_member's_sign": {"agree": 3, "disagree": 0}, "on_each_pair's_order": {"agree": 3, "disagree": 0}, "mean_difference": 0.133, "mean_absolute_difference_as_percent_of_the_mean_size": 3.7, "mean_absolute_difference_in_changes_between_members_as_percent_of_their_mean_size": 33.3}, "LDA against r²SCAN+rVV10": {"on_each_member's_sign": {"agree": 2, "disagree": 0}, "on_each_pair's_order": {"agree": 1, "disagree": 0}, "mean_difference": 3.85, "mean_absolute_difference_as_percent_of_the_mean_size": 14.4, "mean_absolute_difference_in_changes_between_members_as_percent_of_their_mean_size": 138.0}}}, {"quantity": "the polar phase's e33, in C/m²", "methods_and_checks": ["DFT, for one domain at 0 K, from structures that the learned potential PET-MAD proposed. Each functional has its own relaxations. Signs are for an axis along the polarisation, as counted from the fluorite structure. This quantity wasn't checked against measurements in HfO2 or ZrO2."], "members": [{"member": "Hf0.5Zr0.5O2", "note": "In every method the polar cell lies 32 to 36% of the way from the pure phase to the tetragonal phase, so its piezoelectric constants can be far from an undistorted one's.", "r²SCAN": -1.48, "PBEsol": -1.55, "LDA": -1.88, "HSE06": -1.46}, {"member": "HfO2", "note": "In every method the polar cell lies 26 to 33% of the way from the pure phase to the tetragonal phase, so its piezoelectric constants can be far from an undistorted one's.", "r²SCAN": -1.68, "PBEsol": -1.49, "LDA": -1.47, "HSE06": -1.66}, {"member": "ZrO2", "note": "In every method the polar cell lies 28 to 32% of the way from the pure phase to the tetragonal phase, so its piezoelectric constants can be far from an undistorted one's. The polar phase's ions don't respond linearly to fields of ±1 MV/cm in r²SCAN+rVV10, so its linear values may hold only for much smaller ones.", "r²SCAN": -1.39, "PBEsol": -1.5, "HSE06": -1.15}]}, {"quantity": "the polar phase's d33 with its plane clamped, in pm/V", "methods_and_checks": ["DFT, for one domain at 0 K, from structures that the learned potential PET-MAD proposed. Each functional has its own relaxations. Signs are for an axis along the polarisation, as counted from the fluorite structure. This quantity wasn't checked against measurements in HfO2 or ZrO2."], "members": [{"member": "Hf0.5Zr0.5O2", "note": "In every method the polar cell lies 32 to 36% of the way from the pure phase to the tetragonal phase, so its piezoelectric constants can be far from an undistorted one's.", "r²SCAN": -4.0, "PBEsol": -4.37, "LDA": -4.94, "HSE06": -3.91}, {"member": "HfO2", "note": "In every method the polar cell lies 26 to 33% of the way from the pure phase to the tetragonal phase, so its piezoelectric constants can be far from an undistorted one's.", "r²SCAN": -4.57, "PBEsol": -4.22, "HSE06": -4.5}, {"member": "ZrO2", "note": "In every method the polar cell lies 28 to 32% of the way from the pure phase to the tetragonal phase, so its piezoelectric constants can be far from an undistorted one's. The polar phase's ions don't respond linearly to fields of ±1 MV/cm in r²SCAN+rVV10, so its linear values may hold only for much smaller ones.", "r²SCAN": -3.52, "PBEsol": -4.15, "HSE06": -2.63}]}, {"quantity": "the tetragonal phase's mean static permittivity", "methods_and_checks": ["DFT, for one domain at 0 K, from structures that the learned potential PET-MAD proposed. Each functional has its own relaxations. Against measurements, the static permittivity of stress-free cells in r²SCAN+rVV10 had errors of −31 to +145% (8 values) in HfO2 and its alloys and −11 to +27% (6 values) in ZrO2 and its alloys."], "members": [{"member": "Hf0.5Zr0.5O2", "note": "In every method the tetragonal cell has distorted with the cell's own period, and only 52 to 57% of the Hf and Zr that could have eight bonds keep them. That can halve its permittivity.", "r²SCAN+rVV10": 29.5, "r²SCAN": 30.4, "PBEsol": 32.3, "LDA": 28.4, "HSE06": 29.4}, {"member": "HfO2", "note": "In every method the tetragonal cell has distorted with the cell's own period, and only 29 to 33% of the Hf and Zr that could have eight bonds keep them. That can halve its permittivity.", "r²SCAN+rVV10": 25.2, "r²SCAN": 26.4, "PBEsol": 26.7, "LDA": 25.1, "HSE06": 25.1}, {"member": "ZrO2", "note": "In every method the tetragonal cell has distorted with the cell's own period, and only 33 to 43% of the Hf and Zr that could have eight bonds keep them. That can halve its permittivity.", "r²SCAN+rVV10": 27.7, "r²SCAN": 28.6, "PBEsol": 29.4, "LDA": 27.7, "HSE06": 27.6}], "agreement": {"margin": 0.3, "all methods": {"on_each_member's_sign": {"agree": 3, "disagree": 0}, "on_each_pair's_order": {"agree": 3, "disagree": 0}}, "r²SCAN against r²SCAN+rVV10": {"on_each_member's_sign": {"agree": 3, "disagree": 0}, "on_each_pair's_order": {"agree": 3, "disagree": 0}, "mean_difference": 1.0, "mean_absolute_difference_as_percent_of_the_mean_size": 3.6, "mean_absolute_difference_in_changes_between_members_as_percent_of_their_mean_size": 7.0}, "PBEsol against r²SCAN+rVV10": {"on_each_member's_sign": {"agree": 3, "disagree": 0}, "on_each_pair's_order": {"agree": 3, "disagree": 0}, "mean_difference": 2.0, "mean_absolute_difference_as_percent_of_the_mean_size": 7.3, "mean_absolute_difference_in_changes_between_members_as_percent_of_their_mean_size": 30.2}, "LDA against r²SCAN+rVV10": {"on_each_member's_sign": {"agree": 3, "disagree": 0}, "on_each_pair's_order": {"agree": 3, "disagree": 0}, "mean_difference": -0.4, "mean_absolute_difference_as_percent_of_the_mean_size": 1.5, "mean_absolute_difference_in_changes_between_members_as_percent_of_their_mean_size": 25.6}, "HSE06 against r²SCAN+rVV10": {"on_each_member's_sign": {"agree": 3, "disagree": 0}, "on_each_pair's_order": {"agree": 3, "disagree": 0}, "mean_difference": -0.1, "mean_absolute_difference_as_percent_of_the_mean_size": 0.4, "mean_absolute_difference_in_changes_between_members_as_percent_of_their_mean_size": 0.0}}}, {"quantity": "the monoclinic phase's mean static permittivity", "methods_and_checks": ["DFT, for one domain at 0 K, from structures that the learned potential PET-MAD proposed. Each functional has its own relaxations. Against measurements, the static permittivity of stress-free cells in r²SCAN+rVV10 had errors of −31 to +145% (8 values) in HfO2 and its alloys and −11 to +27% (6 values) in ZrO2 and its alloys."], "members": [{"member": "Hf0.5Zr0.5O2", "r²SCAN+rVV10": 20.2, "r²SCAN": 20.9, "PBEsol": 21.2, "LDA": 20.0, "HSE06": 19.7}, {"member": "HfO2", "note": "Its own record lists a doubt. The monoclinic phase's ions don't respond linearly to fields of ±1 MV/cm in r²SCAN+rVV10, so its linear values may hold only for much smaller ones.", "r²SCAN+rVV10": 20.8, "r²SCAN": 20.1, "PBEsol": 20.3, "LDA": 19.3, "HSE06": 18.4}, {"member": "ZrO2", "r²SCAN+rVV10": 20.3, "r²SCAN": 20.9, "PBEsol": 21.3, "LDA": 19.9, "HSE06": 19.8}], "agreement": {"margin": 0.2, "all methods": {"on_each_member's_sign": {"agree": 3, "disagree": 0}, "on_each_pair's_order": {"agree": 0, "disagree": 2, "too_close_to_tell": 1}}, "r²SCAN against r²SCAN+rVV10": {"on_each_member's_sign": {"agree": 3, "disagree": 0}, "on_each_pair's_order": {"agree": 0, "disagree": 2, "too_close_to_tell": 1}, "mean_difference": 0.2, "mean_absolute_difference_as_percent_of_the_mean_size": 3.3, "mean_absolute_difference_in_changes_between_members_as_percent_of_their_mean_size": 233.3}, "PBEsol against r²SCAN+rVV10": {"on_each_member's_sign": {"agree": 3, "disagree": 0}, "on_each_pair's_order": {"agree": 0, "disagree": 2, "too_close_to_tell": 1}, "mean_difference": 0.5, "mean_absolute_difference_as_percent_of_the_mean_size": 4.1, "mean_absolute_difference_in_changes_between_members_as_percent_of_their_mean_size": 250.0}, "LDA against r²SCAN+rVV10": {"on_each_member's_sign": {"agree": 3, "disagree": 0}, "on_each_pair's_order": {"agree": 0, "disagree": 2, "too_close_to_tell": 1}, "mean_difference": -0.7, "mean_absolute_difference_as_percent_of_the_mean_size": 3.4, "mean_absolute_difference_in_changes_between_members_as_percent_of_their_mean_size": 216.7}, "HSE06 against r²SCAN+rVV10": {"on_each_member's_sign": {"agree": 3, "disagree": 0}, "on_each_pair's_order": {"agree": 0, "disagree": 2, "too_close_to_tell": 1}, "mean_difference": -1.13, "mean_absolute_difference_as_percent_of_the_mean_size": 5.5, "mean_absolute_difference_in_changes_between_members_as_percent_of_their_mean_size": 316.7}}}]}